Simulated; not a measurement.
{"reaction": "La(NEtMe)3 + H2O → La(NEtMe)2(OH) + HNEtMe", "what": "Exchange of NEtMe in tris(ethylmethylamido)lanthanum with H2O, in the gas", "ligands": {"NEtMe": "ethylmethylamido", "OH": "hydroxo"}, "about": "Each species is calculated as one uncharged molecule in vacuum, in its lowest form found, whatever its form in a real solid, liquid or vapour. Molecules are chosen to fill series, and some have never been made.", "series": ["Exchange of NEtMe in M(NEtMe)3 with H2O, in the gas", "Exchange of X in LaX3 with H2O, in the gas"], "method": {"program": "The DFT code, in Gaussian basis sets, with all electrons and scalar relativity (X2C).", "structures": "Shapes, conformers and spins were searched with the learned potential OrbMol-v2. The lowest few of each spin were then relaxed in PBE0-D3(BJ), which also gave the harmonic vibrations. That used x2c-TZVPPall on C and H, and the energies' basis on other atoms.", "energies": "Single points on those structures, each with a search for lower electronic states, in x2c-TZVPPall (quadruple zeta from K on) with added diffuse functions, and with no counterpoise correction. Open shells are unrestricted, and so is a singlet where that lowers it. Each species has the spin that is lowest in ωB97M-V, which is the main method. ωB97M(2) is a double hybrid.", "CCSD(T)": "On restricted Hartree–Fock orbitals, in x2c-TZVPPall, plus MP2's change on going to x2c-QZVPPall with added diffuse functions. Hf to Hg instead have cc-pwCVTZ-PP and cc-pwCVQZ-PP, with core potentials. The valence is correlated, with any shells just under it, and the rest is frozen. It isn't extrapolated to a complete basis.", "thermal_terms": "An ideal gas at 1 bar, of rigid rotors with PBE0-D3(BJ)'s unscaled harmonic vibrations. The entropy of modes under about 100 cm⁻¹ is damped by Grimme's formula. Only one conformer counts, so entropies and free energies of floppy molecules are rough. All the methods share these terms, and the spin–orbit shift.", "charges_and_bond_orders": "Intrinsic charges and spin populations come from the DFT code's own form of intrinsic atomic orbitals, and bond orders are Wiberg–Mayer indices in similar orbitals.", "spin_orbit_coupling": "Its shift is that of self-consistent two-component PBE0, in a triple-zeta basis with spin–orbit core potentials on heavy atoms. A light degenerate radical has its first-order lowering instead, and a free F, Cl or Br atom has its hydride's shift plus that lowering (an atom's from the DFT code's built-in PBE atom)."}, "check_against_measurements": "This reaction counts as unchecked, as the check had too few cases like it. On 30 measured exchange enthalpies (nearly all the mean, per ligand, of replacing all of a centre's halides, methyls or hydrides with HF or water), ωB97M-V is off by a mean of 5 kJ/mol (11%), and passes the marks that were set beforehand.", "check_of_the_search": "Of 139 random reactions that were searched again, with 2.5 times the effort and other random starts, 0 of 263 species and 2 of 32 saddles came out over 4 kJ/mol lower. The largest fall in a barrier was 41 kJ/mol (13%). The reaction enthalpies moved by a mean of 0.1 kJ/mol (0.04%). That leaves out 1 whose repeat hadn't ended.", "products_less_reactants": {"enthalpy_at_298_K_kJ_per_mol": {"ωB97M-V": -77.2, "PBE0-D3(BJ)": -69.9, "r²SCAN-D4": -72.5, "ωB97M(2)": -75.5, "CCSD(T)": -70.0}, "agreement": "The 5 values agree on its sign. They span 7 kJ/mol, or 10% of ωB97M-V's.", "its_parts_kJ_per_mol": {"ωB97M-V electronic energy": -81.2, "spin–orbit shift": 0.1, "PBE0-D3(BJ) zero-point energy": 7.1, "heating to 298 K": -3.2}, "PBE0-D3(BJ)_entropy_at_298_K_J_per_mol_K": 47, "ωB97M-V_Gibbs_energy_at_1_bar_kJ_per_mol": {"298 K": -91, "500 K": -102, "700 K": -113}, "D3(BJ)_dispersion's_part_of_PBE0's_value_kJ_per_mol": 17.0}, "barrier": {"path": "One step, in the reactant's spin, in which one molecule of the co-reactant binds to the centre, and passes a hydrogen to the leaving ligand's donor atom. No other mechanism was searched, and one may be faster. Any complex of the two reactants isn't calculated here. Where a Lewis acid meets a base such as NH3 or H2O, the barrier from their complex can be higher by 100 kJ/mol or more.", "search": "It's the lowest found in 48 tries with the learned potential OrbMol-v2, refined in ωB97M-V. Only the potential's own saddle, which lies close by, was followed downhill to both sides. ", "check_against_measurements": "This kind of step is unchecked, as the check had no such case. A check on 9 measured activation energies (of β-hydride elimination from alkyls of B, Al and Ga, and of the decay of SiH4, Si2H6 and GeH4) missed its marks, as only 5 gave a saddle in PBE0. With ωB97M-V added for such saddles, 9 of the same cases give one, and ωB97M-V is off by a mean of 10 kJ/mol (6.3%), and most on Si2H6, whose saddle lies under its products. Its changes between like molecules are 83% off, and too few are clear for a verdict.", "notes": ["PBE0-D3(BJ) gave no saddle here that could be followed down to both sides, so for this barrier the structures and vibrations of the saddle and the reactants are ωB97M-V's.", "The saddle lies below the separate reactants, which first bind to each other.", "In enthalpy the saddle lies below the separate products, so parting those takes more than this barrier."], "from_the_separate_reactants_to_the_saddle_without_tunnelling": {"enthalpy_at_298_K_kJ_per_mol": {"ωB97M-V": -81.0, "PBE0-D3(BJ)": -81.2, "r²SCAN-D4": -82.0, "ωB97M(2)": -79.7, "CCSD(T)": -79.4}, "agreement": "The 5 values agree on its sign. They span 3 kJ/mol, or 3% of ωB97M-V's.", "its_parts_kJ_per_mol": {"ωB97M-V electronic energy": -78.3, "spin–orbit shift": 0.2, "ωB97M-V zero-point energy": 1.0, "heating to 298 K": -3.9}, "ωB97M-V_entropy_at_298_K_J_per_mol_K": -148, "ωB97M-V_Gibbs_energy_at_1_bar_kJ_per_mol": {"298 K": -37, "500 K": -5, "700 K": 26}, "D3(BJ)_dispersion's_part_of_PBE0's_value_kJ_per_mol": -8.7}, "saddle_in_ωB97M-V_with_PBE0's_charges_and_orders": {"imaginary_wavenumber_cm⁻¹": 245, "breaking": [{"bond": "O–H", "length_Å": 1.075, "order": 0.56}, {"bond": "La–N", "length_Å": 2.45, "order": 0.59}], "forming": [{"bond": "N–H", "length_Å": 1.549, "order": 0.26}, {"bond": "La–O", "length_Å": 2.561, "order": 0.31}], "moving_hydrogen's_intrinsic_charge_e": 0.35, "centre's_intrinsic_charge_e": 1.17, "atoms_Å": "La 0.000 0.000 0.000; C -2.230 0.602 2.278; C -2.658 -0.773 1.773; N -1.856 -1.186 0.646; C -2.301 -2.452 0.112; H -2.829 0.919 3.131; H -1.185 0.608 2.609; H -2.362 1.361 1.499; H -3.726 -0.732 1.508; H -2.587 -1.494 2.606; H -3.336 -2.414 -0.262; H -1.671 -2.765 -0.727; H -2.263 -3.260 0.858; C 3.204 -0.098 -1.890; C 2.167 -0.829 -2.728; N 0.827 -0.586 -2.230; C -0.162 -1.306 -3.014; H 3.169 -0.430 -0.849; H 4.212 -0.277 -2.263; H 3.026 0.979 -1.908; H 2.260 -0.510 -3.779; H 2.391 -1.906 -2.725; H 0.007 -2.391 -3.013; H -1.172 -1.138 -2.617; H -0.184 -0.989 -4.067; C 1.060 -1.663 3.060; C 1.887 -0.399 2.878; N 1.591 0.245 1.621; C 2.455 1.381 1.383; H -0.011 -1.447 3.017; H 1.286 -2.387 2.273; H 1.266 -2.138 4.019; H 1.704 0.281 3.726; H 2.956 -0.661 2.936; H 2.377 2.147 2.167; H 2.201 1.878 0.434; H 3.517 1.102 1.309; O 0.007 1.797 -1.824; H 0.409 0.905 -2.270; H -0.438 2.346 -2.470"}}, "rates": {"method": "Transition-state theory for this one path, with no tunnelling or recrossing, for a free precursor molecule in 100 Pa of the co-reactant. It's capped where the step or its reverse would outrun the collisions of hard spheres 5 Å across. Where the two bind by over about 90 kJ/mol, most of the precursor can be held as their complex, and reacts more slowly than this. It's the forward rate alone, in the high-pressure limit, so a small molecule at a reactor's pressure can be far slower, and a surface far faster. The rates aren't checked against measurements, and an error of 10 kJ/mol changes one 8-fold at 300 °C. The methods share their entropies, whose error can be tenfold too, and isn't in the spread.", "200 °C": "In every method it's at the cap that the reactants' meeting sets, 10^7.0 per s, so the energies don't limit it.", "300 °C": "In every method it's at the cap that the reactants' meeting sets, 10^6.9 per s, so the energies don't limit it.", "400 °C": "In every method it's at the cap that the reactants' meeting sets, 10^6.9 per s, so the energies don't limit it."}, "species": [{"species": "La(NEtMe)3", "name": "tris(ethylmethylamido)lanthanum", "formula": "C9H24LaN3", "spin": "singlet", "starts_relaxed": {"by the learned potential": 56, "by DFT, until clearly higher": 2}, "in_PBE0-D3(BJ)": {"bonds_to_the_centre": [{"ligand": "NEtMe", "count": 2, "distances_Å": {"La–N": 2.285}, "bond_order": 0.94, "relaxed_force_constant_N_per_m": 172, "ligand's_intrinsic_charge_e": -0.36}, {"ligand": "NEtMe", "count": 1, "distances_Å": {"La–N": 2.275}, "bond_order": 0.97, "relaxed_force_constant_N_per_m": 181, "ligand's_intrinsic_charge_e": -0.34}], "angles_degrees": {"N–La–N": [110, 113, 114]}, "centre's_charge_e": {"intrinsic": 1.05, "Bader": 1.98}, "dipole_moment_D": 2.89, "highest_filled_level_eV": -5.24, "orbital_gap_eV": 4.15, "zero_point_energy_kJ_per_mol": 855.2, "entropy_at_298_K_J_per_mol_K": 615, "strongest_harmonic_infrared_bands_[cm⁻¹,km/mol]": [[1254, 219], [2918, 414], [2927, 304], [2934, 441], [2965, 268]], "atoms_Å": "La 0.000 0.000 0.000; C -2.298 0.456 2.276; C -2.614 -0.931 1.738; N -1.799 -1.271 0.606; C -2.180 -2.536 0.040; H -2.918 0.696 3.140; H -1.255 0.544 2.604; H -2.497 1.225 1.519; H -3.687 -0.964 1.474; H -2.495 -1.663 2.557; H -3.224 -2.543 -0.317; H -1.545 -2.791 -0.814; H -2.091 -3.364 0.763; C 3.278 -0.691 -1.612; C 2.136 -1.087 -2.526; N 0.855 -0.750 -1.970; C -0.217 -1.089 -2.867; H 3.169 -1.149 -0.626; H 4.238 -1.003 -2.026; H 3.311 0.392 -1.475; H 2.276 -0.597 -3.506; H 2.197 -2.170 -2.734; H -0.245 -2.161 -3.123; H -1.199 -0.859 -2.420; H -0.172 -0.536 -3.819; C 1.021 -1.645 3.151; C 1.874 -0.417 2.901; N 1.557 0.214 1.651; C 2.456 1.293 1.353; H -0.043 -1.397 3.171; H 1.172 -2.389 2.365; H 1.272 -2.110 4.106; H 1.754 0.286 3.745; H 2.938 -0.715 2.923; H 2.426 2.103 2.101; H 2.209 1.762 0.384; H 3.507 0.973 1.267"}}, {"species": "H2O", "name": "water", "formula": "H2O", "smiles": "O", "spin": "singlet"}, {"species": "La(NEtMe)2(OH)", "name": "bis(ethylmethylamido)(hydroxo)lanthanum", "formula": "C6H17LaN2O", "spin": "singlet", "starts_relaxed": {"by the learned potential": 40, "by DFT, until clearly higher": 3}, "in_PBE0-D3(BJ)": {"bonds_to_the_centre": [{"ligand": "NEtMe", "count": 1, "distances_Å": {"La–N": 2.275}, "bond_order": 0.96, "relaxed_force_constant_N_per_m": 175, "ligand's_intrinsic_charge_e": -0.35}, {"ligand": "NEtMe", "count": 1, "distances_Å": {"La–N": 2.294}, "bond_order": 0.93, "relaxed_force_constant_N_per_m": 168, "ligand's_intrinsic_charge_e": -0.38}, {"ligand": "OH", "count": 1, "distances_Å": {"La–O": 2.153}, "bond_order": 1.02, "relaxed_force_constant_N_per_m": 224, "ligand's_intrinsic_charge_e": -0.43}], "angles_degrees": {"N–La–N": [112], "N–La–O": [118]}, "centre's_charge_e": {"intrinsic": 1.16, "Bader": 2.07}, "dipole_moment_D": 2.08, "highest_filled_level_eV": -5.33, "orbital_gap_eV": 4.23, "zero_point_energy_kJ_per_mol": 601.2, "entropy_at_298_K_J_per_mol_K": 543, "strongest_harmonic_infrared_bands_[cm⁻¹,km/mol]": [[227, 153], [347, 137], [522, 187], [2922, 215], [2934, 553]], "atoms_Å": "La 0.000 0.000 0.000; C 0.929 -3.515 0.293; C -0.571 -3.379 0.462; N -1.000 -2.012 0.353; C -2.421 -1.879 0.526; H 1.465 -2.948 1.058; H 1.253 -3.145 -0.683; H 1.239 -4.558 0.374; H -0.863 -3.802 1.440; H -1.078 -4.010 -0.290; H -2.998 -2.452 -0.217; H -2.772 -2.201 1.520; H -2.738 -0.828 0.418; C 0.518 3.306 0.187; C -0.465 3.021 1.309; N -0.897 1.650 1.317; C -1.877 1.423 2.346; H 0.058 3.133 -0.793; H 0.846 4.346 0.204; H 1.415 2.682 0.264; H 0.004 3.298 2.270; H -1.329 3.702 1.202; H -2.182 0.371 2.377; H -1.498 1.673 3.350; H -2.792 2.021 2.199; O 2.122 0.015 -0.360; H 3.057 0.200 -0.405"}}, {"species": "HNEtMe", "name": "ethylmethylamine", "formula": "C3H9N", "smiles": "CCNC", "spin": "singlet"}], "run_times": ["search over shapes, conformers and spins, with the learned potential OrbMol-v2, 4 runs (3 to 37 atoms): 13 to 463 s each on 4 vCPUs (AMD EPYC).", "PBE0-D3(BJ) relaxations and vibrations, in the DFT code, 2 runs (27 to 37 atoms): 855 to 1,052 s each on 16 vCPUs (AMD EPYC, Intel Xeon).", "single points in four functionals, with PBE0's charges and bond orders, in the DFT code, 4 runs (27 to 40 atoms): 191 to 497 s each on 16 vCPUs (AMD EPYC).", "PBE0-D3(BJ) relaxations and vibrations, in the DFT code, 2 runs (3 to 13 atoms): 7 to 25 s each on 4 vCPUs (AMD EPYC).", "single points in four functionals, with PBE0's charges and bond orders, in the DFT code, 3 runs (3 to 13 atoms): 9 to 39 s each on 4 vCPUs (AMD EPYC).", "PBE0 single points without and with spin–orbit coupling, in the DFT code, 3 runs (37 to 40 atoms): 43 to 44 s each on 16 vCPUs (AMD EPYC, Intel Xeon).", "CCSD(T) in a triple-zeta basis, and MP2 in a quadruple-zeta one, in the DFT code, 4 runs (27 to 40 atoms): 47 to 158 s each on one H200.", "PBE0 single points without and with spin–orbit coupling, in the DFT code, 3 runs (3 to 13 atoms): 3 to 6 s each on 4 vCPUs (AMD EPYC).", "CCSD(T) in a triple-zeta basis, and MP2 in a quadruple-zeta one, in the DFT code, 2 runs (3 atoms): 3 to 4 s each on 4 vCPUs (AMD EPYC).", "PBE0 single points without and with spin–orbit coupling, in the DFT code (27 atoms): 19 s on 8 vCPUs (AMD EPYC).", "CCSD(T) in a triple-zeta basis, and MP2 in a quadruple-zeta one, in the DFT code (13 atoms): 26 s on 8 vCPUs (AMD EPYC).", "search for the saddle point, with the learned potential OrbMol-v2 (40 atoms): 980 s on 4 vCPUs (Intel Xeon).", "PBE0-D3(BJ) saddle search and vibrations, in the DFT code (40 atoms): 1,638 s on 16 vCPUs (AMD EPYC).", "ωB97M-V saddle search, relaxations and vibrations, in the DFT code (40 atoms): 968 s on 32 vCPUs (AMD EPYC)."]}